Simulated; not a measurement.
{"formula": "La2NiRuO6", "space_group": "P2_1/c", "property": "a calculation that gave no result", "of": {"calculation": "a search for hops corrected in HSE06", "settings": {"ion": "La", "by": "vacancy", "directions": 1}}, "method": {"name": "a search for hops corrected in HSE06, for the crystal as relaxed in r²SCAN+U (U = 2.4 eV on Ni)", "program": "dft"}, "notes": ["The remaining notes are on the crystal's structure and ground state.", "r²SCAN+U can choose the wrong magnetic order, or give one to a crystal that really has none."], "caution": "The crystal's structure or ground state is in some doubt; see the notes after the results.", "structure": {"cell": {"a": 5.594, "b": 5.587, "c": 9.653, "beta": 125.23}, "sites": [["La", "4e", 0.2595, 0.0514, 0.7511], ["Ni", "2a", 0, 0, 0], ["Ru", "2d", 0.5, 0, 0.5], ["O", "4e", 0.1688, 0.0083, 0.2534], ["O", "4e", 0.2498, 0.6993, 0.0412], ["O", "4e", 0.3441, 0.2113, 0.0482]], "relaxed_in": "r²SCAN+U (U = 2.4 eV on Ni)", "starting_structure": "a measured one from the Crystallography Open Database"}, "ground_state": {"method": "r²SCAN+U", "program": "dft", "energy_above_hull_meV_per_atom": 0, "magnetic_order": "ferrimagnetic"}, "notes_on_the_results": {"notes": ["No barrier is given for La by vacancies, since in the saddle's supercell, atoms over 4.5 Å from the vacancy ended with their orbitals filled otherwise than in the perfect crystal. The search ran in the learned potential PET-OMat, in a supercell of 80 atoms that repeats every 11.2 Å, with the crystal's lattice held. The vacancy is made by removing La³⁺, against a uniform background charge. A real vacancy may take a lower charge than that. The lattice is r²SCAN+U's, and HSE06's own could give another barrier. r²SCAN+U by the DFT code ran first, and put the saddle that seems to limit the path at 2.57 eV, with no correction for the cell's size. That isn't HSE06's value. Energies are counted from the vacancy's lowest form, and the potential's values, with the same correction for the cell's size, are in brackets. Those values and all of the potential's other figures below come from structures that the potential relaxed and DFT didn't. The hop calculated in HSE06 is one of 4.02 Å along ⟨110⟩, with its saddle at 2.37 eV (2.21). The potential's own energies, on structures that it relaxed and DFT didn't, give 2.21 eV. Taken as they stand, DFT's give a path along b at 2.37 eV, which includes −0.16 eV for the cell's size, from structures that the potential relaxed and DFT didn't. That figure fails a check, so it may be far off, and doesn't count as a value. In the supercell the potential has 2.38 eV for the saddle that limits its own easiest path, and on the same structures, with no atom moved, a second potential, MACE-MPA-0, has 2.80 eV.", "The remaining notes are on the crystal's structure and ground state.", "Against the structure on which the magnetic orders were first compared, the lowest one's relaxation shifts atoms by up to 0.05 Å.", "The crystal has moments on Ru, which has no U, and in our tests on such compounds so narrow a gap in r²SCAN+U was typically a seventh of HSE06's.", "The ground state leaves out spin–orbit coupling, which is strong on Ru, and can change or remove the moments, and with them the order and any gap."]}, "run_times": {"this_calculation": ["HSE06 single point, 2 runs (20 atoms, 18 k-points, spin-polarised): 26 to 38 s each on 16 vCPUs (AMD EPYC).", "HSE06 single point, 8 runs (79 atoms, 9 k-points, spin-polarised, charged cell): 5.3 to 6.2 min each on 32 vCPUs (AMD EPYC), summing to 47 min.", "r²SCAN+U single point (20 atoms, 18 k-points, spin-polarised): 16 s on 4 vCPUs (AMD EPYC).", "r²SCAN+U single point, 7 runs (79 atoms, 9 k-points, spin-polarised, charged cell): 60 s to 1.9 min each on 16 vCPUs (AMD EPYC), summing to 9.8 min.", "The learned potential PET-OMat, relaxations and nudged elastic bands for a vacancy's hops, then single points of the smaller cell in MACE-MPA-0 (79 atoms, at least 4 paths, minima and saddles relaxed again with 319 atoms): 3.5 min on 16 vCPUs (AMD EPYC).", "The learned potential PET-OMat, finite-difference Hessian to precondition DFT's steps, 2 runs (79 atoms): 73 to 75 s each on 4 vCPUs (AMD EPYC).", "Together these used 29 vCPU-hours."]}}